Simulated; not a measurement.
{"material": "amorphous SiO₂/largely crystalline HfO₂ with an oxide layer of 50% Ba and 50% Bi", "family": "dipole layers between amorphous silica and largely crystalline hafnia", "design": {"dopant": "Ba", "codopant": "Bi", "share": 50}, "added_cations_1e14_per_cm2": {"Ba": 3.63, "Bi": 3.63}, "method": "Learned potentials made this structure. NEP89 quenched the two films, and PET-MAD relaxed them, and then, with every mass set to 25 u, melted the middle of the stack at 5000 K, held it at 3200 K for 4.5 ps, cooled it to 1400 K in 9 ps and then to 100 K, and relaxed it. r²SCAN at 500 eV (PAW, Γ point, dipole correction) then relaxed it for up to 12 steps, towards 0.12 eV/Å. Atoms tagged 0 stayed where the potentials put them, and those tagged 2 moved as one body. The undoped stacks' and crystalline oxides' values were calculated beforehand in the DFT code, with the same PAW files. A threshold shift is the vacuum step of a blank, which is the same stack with a layer of HfO₂, less this stack's.", "check_against_measurements": "This method missed its check: for six elements, differences between mean shifts were 0.32 V off, where 0.25 was allowed and predicting no change gives 0.44. That supports a large change's direction, and not its size. The other quantities are unchecked. No measured shift was compared for Ba. No measured shift was compared for Bi.", "limits": "There is no silicon channel, gate metal or fixed charge, and the layer was put at the interface by hand. The potentials have no explicit long-range electrostatics. PET-MAD's energies favour large dipoles more than r²SCAN's do, so it probably exaggerates differences between layers. The slab's free faces can set its gap. The melt's height is fixed by an assumed volume for each oxide, which the added thickness mostly repeats.", "note": "This is one small glass. Its step scatters from glass to glass by 0.6 to 1.2 V, depending on the layer, so only the mean of many is a prediction. A state's shares are as the DFT code divides it among the atoms, and another division would give other shares.", "zero_of_the_shifts": "The blank only adds HfO₂ to HfO₂, which should shift nothing, yet its vacuum step lies 0.26 ± 0.05 V from that of the stack with no layer, for an unknown cause. So the zero of these shifts is unsure by about that much, and those from the blank were mostly more negative than the measured ones.", "threshold_shift_of_all_cells_V": {"mean": -1.156, "standard_error": 0.077, "cells": 127, "mean_from_the_stack_with_no_layer": -0.893}, "r2SCAN": {"vacuum_step_hafnia_less_silica_eV": -0.777, "slab_gap_eV": 3.533, "highest_filled_state_shares": {"O": 0.96, "Si": 0.0, "Hf": 0.04, "Bi": 0.0, "Ba": 0.0}, "lowest_empty_state_shares": {"O": 0.43, "Si": 0.01, "Hf": 0.13, "Bi": 0.39, "Ba": 0.04}, "threshold_shift_V": -1.222, "largest_force_left_eV_per_angstrom": 0.1, "dopants": {"Ba": {"effective_coordination_number": 6.96, "oxygen_bond_angstrom": 2.794, "share_of_its_oxygens_on_Si": 0.52, "share_of_its_oxygens_on_Hf": 0.56}, "Bi": {"effective_coordination_number": 3.56, "oxygen_bond_angstrom": 2.206, "share_of_its_oxygens_on_Si": 0.64, "share_of_its_oxygens_on_Hf": 0.36}}, "Si_O_Si_bridges": 40, "oxygens_on_one_Si": 16, "O_O_bonds": 0}, "HSE06_on_that_structure": {"vacuum_step_hafnia_less_silica_eV": -0.859, "slab_gap_eV": 4.533}, "structure_from_the_learned_potentials": {"cell_angstrom": [10.5, 10.5, 30.0], "elements": "O O O O Si O O Si O O O Si O O Si O O Si O O O O O O O O O O Si O Si O Si O O Si O Si O O O O Si O Si O O Si O O Si Si Si O O Si O O O O O Si Si O Si Si O Si Si Si O O O O O O O O O O O Hf Hf O Hf Hf O O O O O O O O O O O O O Hf O Hf O Hf O O O Hf O O O O Hf O O O O O Hf O Hf O Hf Hf Hf Hf Hf Hf Hf Hf O O O Hf Hf O O Hf O O O Hf O Hf Bi O O Bi O O Ba O Ba O O O Bi Bi Ba O Ba O", "tags": "101111010100111100110011010010011000100010010101010101110000000101001001112111112221212111222121222222121211122211112212112111112122122222221112111111111111111111", "positions_angstrom": [[1.512, 2.062, 9.91], [8.316, 8.392, 5.59], [3.764, 0.977, 14.953], [2.334, 1.367, 12.382], [1.533, 2.448, 11.468], [9.987, 6.119, 12.824], [6.318, 6.711, 5.411], [2.813, 5.226, 11.116], [1.421, 1.264, 5.665], [6.083, 0.948, 10.557], [6.534, 1.057, 6.09], [5.37, 5.598, 6.103], [4.535, 9.392, 10.333], [3.883, 5.17, 9.891], [6.789, 10.3, 14.69], [8.295, 9.645, 14.832], [9.181, 1.003, 5.732], [1.27, 0.757, 8.962], [6.769, 0.182, 13.055], [9.744, 0.805, 10.506], [0.269, 9.429, 5.866], [5.67, 9.144, 5.898], [10.167, 8.158, 11.249], [3.224, 7.54, 9.141], [2.613, 5.385, 7.706], [4.63, 8.633, 18.615], [7.86, 4.992, 8.268], [8.038, 2.604, 7.448], [3.246, 9.202, 17.927], [3.978, 0.631, 5.866], [2.709, 4.539, 6.322], [9.266, 6.112, 10.251], [3.017, 8.805, 10.171], [3.137, 3.019, 6.619], [5.168, 0.045, 8.164], [8.206, 8.943, 8.49], [1.729, 9.832, 9.733], [0.126, 0.5, 6.249], [1.202, 4.577, 5.73], [2.591, 0.856, 8.035], [3.565, 5.956, 12.329], [9.595, 8.329, 7.912], [6.825, 8.054, 6.173], [3.177, 8.575, 16.426], [2.78, 1.459, 6.534], [2.556, 3.723, 11.701], [8.992, 4.563, 5.928], [10.413, 6.546, 11.353], [10.44, 6.802, 5.938], [7.909, 2.309, 11.858], [10.389, 5.257, 6.41], [4.542, 5.793, 13.603], [3.793, 6.082, 8.547], [5.758, 9.015, 14.809], [9.276, 3.509, 9.881], [6.511, 1.469, 12.043], [3.939, 5.173, 5.434], [8.042, 10.459, 7.925], [7.034, 8.044, 7.802], [0.086, 0.824, 7.861], [4.993, 6.322, 7.504], [9.786, 8.22, 6.296], [7.77, 4.099, 6.918], [7.242, 9.212, 9.874], [9.235, 4.966, 9.137], [5.805, 10.142, 9.647], [6.305, 4.276, 6.26], [5.329, 0.082, 6.541], [9.316, 2.28, 10.976], [7.97, 1.132, 6.813], [10.423, 5.112, 8.045], [2.515, 8.55, 11.702], [4.494, 5.318, 18.674], [7.212, 3.45, 20.134], [5.859, 7.082, 24.534], [5.88, 3.544, 16.612], [0.749, 2.686, 18.483], [4.613, 0.129, 20.921], [7.376, 5.325, 18.371], [3.395, 0.3, 17.85], [8.622, 1.83, 22.772], [1.902, 8.827, 24.161], [4.488, 0.079, 23.061], [10.212, 4.051, 16.241], [9.735, 3.581, 23.061], [8.217, 5.33, 20.366], [5.9, 5.325, 22.578], [10.465, 6.848, 16.944], [4.782, 3.565, 20.761], [9.678, 7.126, 20.828], [8.301, 7.077, 24.587], [3.049, 0.078, 24.585], [3.373, 5.329, 22.773], [4.444, 4.294, 14.286], [0.608, 7.08, 24.533], [9.744, 5.453, 18.975], [5.859, 3.578, 24.536], [0.651, 8.827, 22.576], [3.05, 3.578, 24.589], [1.901, 5.328, 24.161], [8.3, 0.078, 24.585], [7.154, 8.827, 24.162], [3.158, 2.859, 16.95], [1.902, 1.826, 24.161], [1.785, 5.856, 19.493], [0.65, 5.329, 22.574], [7.11, 7.47, 20.28], [0.415, 7.325, 18.908], [4.346, 7.061, 20.973], [3.372, 1.83, 22.772], [8.624, 8.828, 22.772], [8.621, 5.329, 22.771], [3.452, 2.467, 13.702], [7.69, 5.674, 15.608], [0.535, 0.883, 15.966], [9.817, 10.478, 20.988], [8.3, 3.58, 24.588], [5.9, 1.82, 22.579], [3.542, 5.195, 20.429], [0.649, 1.819, 22.577], [9.069, 5.402, 17.009], [5.535, 1.877, 18.656], [7.152, 1.826, 24.163], [8.691, 9.0, 20.418], [4.612, 1.591, 16.8], [0.682, 4.102, 19.815], [6.133, 1.562, 20.532], [1.211, 2.628, 16.456], [4.487, 3.58, 23.065], [5.497, 8.672, 20.438], [3.05, 7.078, 24.586], [5.9, 8.826, 22.578], [9.529, 8.752, 18.678], [9.738, 0.079, 23.06], [7.152, 5.328, 24.163], [3.372, 8.828, 22.771], [0.609, 3.58, 24.53], [4.487, 7.08, 23.062], [5.86, 0.079, 24.534], [0.608, 0.079, 24.533], [1.915, 8.723, 18.747], [5.878, 3.934, 18.626], [9.58, 3.886, 20.962], [9.738, 7.079, 23.059], [0.729, 9.753, 12.115], [3.904, 6.852, 14.644], [0.892, 8.84, 14.232], [3.557, 9.115, 14.41], [2.257, 3.627, 20.793], [7.038, 10.247, 20.224], [1.213, 5.858, 14.616], [5.362, 2.352, 12.75], [5.519, 6.954, 16.779], [1.37, 5.925, 10.861], [6.368, 0.966, 15.705], [0.047, 2.787, 11.994], [10.22, 9.486, 15.913], [6.715, 3.987, 14.637], [1.806, 0.826, 20.338], [6.123, 5.911, 13.347], [7.75, 7.818, 12.688], [1.884, 3.285, 14.603]]}, "structure_after_r2SCAN": {"cell_angstrom": [10.5, 10.5, 30.0], "elements": "O O O O Si O O Si O O O Si O O Si O O Si O O O O O O O O O O Si O Si O Si O O Si O Si O O O O Si O Si O O Si O O Si Si Si O O Si O O O O O Si Si O Si Si O Si Si Si O O O O O O O O O O O Hf Hf O Hf Hf O O O O O O O O O O O O O Hf O Hf O Hf O O O Hf O O O O Hf O O O O O Hf O Hf O Hf Hf Hf Hf Hf Hf Hf Hf O O O Hf Hf O O Hf O O O Hf O Hf Bi O O Bi O O Ba O Ba O O O Bi Bi Ba O Ba O", "tags": "101111010100111100110011010010011000100010010101010101110000000101001001112111112221212111222121222222121211122211112212112111112122122222221112111111111111111111", "positions_angstrom": [[1.796, 2.101, 9.846], [8.316, 8.392, 5.59], [4.25, 1.048, 14.84], [2.622, 1.325, 12.338], [1.818, 2.397, 11.412], [10.133, 6.086, 12.821], [6.318, 6.711, 5.411], [2.994, 5.2, 11.126], [1.421, 1.264, 5.665], [6.198, 0.972, 10.439], [6.534, 1.057, 6.09], [5.37, 5.598, 6.103], [4.643, 9.352, 10.325], [3.998, 5.162, 9.857], [7.19, 10.37, 14.52], [8.716, 9.76, 14.521], [9.181, 1.003, 5.732], [1.27, 0.757, 8.962], [6.933, 0.161, 12.892], [10.207, 0.834, 10.222], [0.269, 9.429, 5.866], [5.67, 9.144, 5.898], [10.393, 8.12, 11.252], [3.257, 7.534, 9.13], [2.613, 5.385, 7.706], [5.353, 8.786, 18.444], [7.86, 4.992, 8.268], [8.038, 2.604, 7.448], [3.917, 9.33, 17.842], [3.978, 0.631, 5.866], [2.709, 4.539, 6.322], [9.361, 6.096, 10.269], [3.104, 8.812, 10.143], [3.137, 3.019, 6.619], [5.168, 0.045, 8.164], [8.206, 8.943, 8.49], [1.848, 9.826, 9.728], [0.126, 0.5, 6.249], [1.202, 4.577, 5.73], [2.591, 0.856, 8.035], [3.808, 5.921, 12.308], [9.595, 8.329, 7.912], [6.825, 8.054, 6.173], [3.744, 8.691, 16.358], [2.78, 1.459, 6.534], [2.808, 3.69, 11.69], [8.992, 4.563, 5.928], [10.559, 6.5, 11.349], [10.44, 6.802, 5.938], [8.243, 2.076, 11.683], [10.389, 5.257, 6.41], [4.859, 5.798, 13.543], [3.793, 6.082, 8.547], [6.194, 9.072, 14.747], [9.399, 3.504, 9.835], [6.751, 1.456, 11.891], [3.939, 5.173, 5.434], [8.042, 10.459, 7.925], [7.034, 8.044, 7.802], [0.086, 0.824, 7.861], [4.993, 6.322, 7.504], [9.786, 8.22, 6.296], [7.77, 4.099, 6.918], [7.313, 9.198, 9.888], [9.235, 4.966, 9.137], [5.861, 10.136, 9.613], [6.305, 4.276, 6.26], [5.329, 0.082, 6.541], [9.632, 2.231, 10.828], [7.97, 1.132, 6.813], [10.423, 5.112, 8.045], [2.678, 8.518, 11.694], [5.073, 5.483, 18.501], [7.933, 3.58, 19.982], [6.703, 7.29, 24.337], [6.395, 3.681, 16.51], [1.368, 2.735, 18.335], [5.447, 0.291, 20.737], [7.96, 5.495, 18.277], [4.054, 0.428, 17.754], [9.466, 2.039, 22.574], [2.746, 9.036, 23.963], [5.332, 0.287, 22.864], [10.709, 4.153, 16.196], [10.58, 3.789, 22.864], [8.896, 5.47, 20.249], [6.744, 5.534, 22.381], [10.99, 7.005, 16.756], [5.505, 3.902, 20.579], [10.532, 7.365, 20.621], [9.145, 7.285, 24.389], [3.893, 0.286, 24.387], [4.217, 5.537, 22.575], [4.828, 4.304, 14.216], [1.452, 7.289, 24.335], [10.363, 5.617, 18.813], [6.703, 3.786, 24.338], [1.496, 9.035, 22.378], [3.894, 3.786, 24.391], [2.745, 5.536, 23.963], [9.145, 0.286, 24.387], [7.998, 9.036, 23.964], [3.644, 2.942, 16.743], [2.746, 2.034, 23.963], [2.444, 6.002, 19.23], [1.494, 5.537, 22.377], [7.919, 7.626, 20.16], [1.086, 7.473, 18.735], [5.125, 7.26, 20.779], [4.216, 2.038, 22.574], [9.468, 9.036, 22.574], [9.465, 5.538, 22.573], [3.819, 2.501, 13.578], [8.181, 5.755, 15.482], [0.974, 0.932, 15.811], [10.602, 10.692, 20.79], [9.144, 3.788, 24.39], [6.744, 2.029, 22.381], [4.164, 5.428, 20.273], [1.493, 2.028, 22.379], [9.596, 5.561, 16.888], [6.152, 2.054, 18.54], [7.996, 2.035, 23.965], [9.493, 9.203, 20.243], [5.168, 1.765, 16.677], [1.359, 4.245, 19.551], [6.962, 1.668, 20.322], [1.676, 2.678, 16.303], [5.331, 3.788, 22.867], [6.289, 8.828, 20.242], [3.894, 7.286, 24.388], [6.744, 9.034, 22.38], [10.263, 8.974, 18.474], [10.582, 0.288, 22.862], [7.997, 5.536, 23.965], [4.216, 9.037, 22.574], [1.453, 3.788, 24.333], [5.332, 7.288, 22.864], [6.704, 0.288, 24.336], [1.453, 0.287, 24.335], [2.626, 8.85, 18.705], [6.473, 4.112, 18.568], [10.328, 4.07, 20.784], [10.582, 7.287, 22.862], [0.977, 9.702, 12.173], [4.275, 6.904, 14.559], [1.272, 8.851, 14.206], [4.014, 9.216, 14.358], [2.935, 3.8, 20.544], [7.842, 10.406, 19.945], [1.589, 5.96, 14.449], [5.696, 2.448, 12.578], [6.017, 7.014, 16.606], [1.528, 5.862, 10.907], [6.861, 1.076, 15.523], [0.302, 2.706, 11.911], [10.542, 9.579, 15.817], [7.176, 4.101, 14.524], [2.594, 1.01, 20.163], [6.438, 5.951, 13.253], [7.95, 7.884, 12.528], [2.262, 3.354, 14.457]]}, "run_times": ["melt and quench of 2 cells with the learned potential PET-MAD, 64 runs (162 atoms): 2,281 to 5,493 s each on 4 vCPUs (AMD EPYC, Intel Xeon).", "r²SCAN relaxation, 128 runs (162 atoms): 98 to 1,058 s each on 16 vCPUs (AMD EPYC, Intel Xeon).", "HSE06 single point, 4 runs (162 atoms): 398 to 1,083 s each on 16 vCPUs (AMD EPYC, Intel Xeon)."]}